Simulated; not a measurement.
{"film": "amorphous InGaZnO₄ of low density (4.75 g/cm³)", "defect": "one added H", "method": "Plane-wave PAW DFT in VASP 6.6.1, with the potentials In_d, Ga_d_GW, Zn, O and H, at 450 eV, in a periodic amorphous cell of about 72 metal atoms, made self-consistent at the one k-point (¼, ¼, ¼). Each run begins with a rough one in PBEsol, which in a charged cell gives a BRMIX warning, as it starts from neutral atoms. Every run is a single point at a structure that r²SCAN relaxed in our DFT code, in a cell that a learned potential had quenched. A defect's structure is a minimum from a search about one site. It needn't be the lowest there, nor its charge the stable one. The cell has one defect for about 100 O, and a uniform background cancels any charge. Its O are matched to the perfect film's by the least movement, which also names any vacant site, and a distance from the defect is from the nearest of that site and its H. r²SCAN and LAK are meta-GGAs, and HSE06 is a screened hybrid. A quadrupole coupling, as NMR sees it, is C_Q = eQV_zz/h, where V_zz is the largest principal value in size of the electric field gradient at the nucleus, with the atoms at rest and no spin. η is that tensor's asymmetry, from 0 to 1, and near 1 the sign of C_Q means little. Q is 2.85783 for ²H, −25.58 for ¹⁷O, 772 for ¹¹⁵In, 107 for ⁷¹Ga and 122 for ⁶⁷Zn, in mb (Pyykkö, Mol. Phys. 116, 1328, 2018), the last good to 8%. The cores are frozen, so their polarisation is left out. The atoms described are any H, any hydroxyl's O, the nearest metal to any H on metal and, where electrons are trapped, the nearby metal or pair of metals whose spheres gain most s electrons in r²SCAN. Beside an H, those must also match the metals that hold the electrons in our DFT code. If that leaves no O or no metal, the most changed one is added, which is that within 4 Å whose 1s level the defect moves most, up or down. In, Ga and Zn count as bonded to O within 2.65, 2.35 and 2.5 Å, and to H within 2.45, 2.2 and 2.25, and H to O within 1.3.", "film's_making": "The film is modelled by 8 cubic, periodic and stoichiometric cells of 168 atoms, with no surface and no hydrogen of their own. A learned potential cooled each from a melt, at 10 K/ps from 1,900 to 700 K, in a swollen box that it then released, which left it less dense, with wider voids. r²SCAN relaxed the cells to zero pressure, though a cube keeps a shear stress of about 1 GPa, and aged them: it put a vacancy (neutral, and +2) or a proton at each O, or a hydride beside each metal atom, relaxed, undid that and relaxed again, and kept any form that was over 0.04 eV lower with no O–O or metal–metal bond. A wider search can still find lower ones. A sputtered or ALD film isn't made so, and its structure may differ.", "known_errors": "Against PySCF's r²SCAN with all electrons in 11 small molecules, the gradients at In, Ga and Zn were on average 10 to 12% too small with the usual potentials, and 2 to 4% with semicore ones, which free the next s and p shells. With either they were about 4% too small at O, and 3% too large at H. In four cells of amorphous InGaZnO₄, semicore potentials raised In's by 10%, Ga's by 9% and Zn's by 4%. No value here is corrected for that. In five defects' cells with the usual potentials, a cutoff of 600 eV or four k-points moved an element's in r²SCAN by under 1% on average. No larger cell was tried, and no second code has repeated a film.", "lab_check": "Against seven measured couplings of Zn, Ga and O in crystalline oxides and hydroxides, r²SCAN's median miss was 20%, which misses our bar of 15%, LAK's 20% and HSE06's 18%. r²SCAN's were 20 to 26% too small at three Ga, 43% at the one Zn, and up to 17% too large at three O. With semicore potentials, which we tried afterwards, its median miss was 18%. We found none at In or H, or in a film.", "series": "Quadrupole couplings: added H atoms in amorphous InGaZnO₄ of low density (4.75 g/cm³)", "cell": {"name": "cell 7, site 149", "atoms_with_no_defect": "In24 Ga24 Zn24 O96", "side_Å": 13.74, "film's_density_g/cm³": 4.75}, "charge": "−1", "hydrogen_is": "a hydroxyl", "atoms_within_4_Å_of_the_defect_or_described_below,_by_their_numbers_in_this_cell,_xyz_in_Å": "H 168: 0.00 0.00 0.00; O 153: 0.06 -0.77 -0.59; Ga 29: 1.20 -2.03 0.58; O 111: 1.10 -0.87 2.03; Zn 70: 1.33 -0.07 -2.18; O 149: -2.62 0.71 -0.16; In 15: -2.19 -0.72 -1.57; O 113: 1.84 1.57 -1.46; O 88: -0.53 2.89 0.23; Zn 57: -2.88 0.15 1.67; Zn 53: 0.77 3.09 -1.06; Ga 28: -2.26 2.52 -0.23; In 21: 1.74 0.92 2.96; O 83: -0.02 -3.19 1.62; O 133: 3.17 -1.70 0.24; O 128: -2.42 -2.61 -0.74; In 19: -0.12 2.80 2.32; O 121: -2.09 1.76 2.43; O 150: 1.45 -3.28 -0.80; O 109: 0.47 -1.08 -3.50; Zn 69: -1.97 -2.96 1.15; O 161: -2.27 -1.53 2.56; In 6: -0.23 -1.75 3.38; O 156: -2.06 0.34 -3.31", "about_this_form": ["Its H is bonded as at charge +1, and metals nearby trap the two further electrons. Except in Ga-rich films with no In, such forms nearly always lie over their site's form at +1 in HSE06, even with the Fermi level at the conduction edge.", "The film doesn't go back once this defect is undone, so its changes include a lasting rearrangement."], "nuclei": [{"nucleus": "²H of atom 168", "is": "a hydroxyl's H", "neighbours_(and_how_many_O_each_metal_has)": "nearest O at 0.970 and 2.47 Å; its O has Ga at 2.07 Å (5 O), Zn at 2.15 Å (4 O), In at 2.46 Å (5 O)", "C_Q_MHz": {"r²SCAN": 0.292, "LAK": 0.292, "HSE06": 0.293}, "η": {"r²SCAN": 0.03, "LAK": 0.03, "HSE06": 0.03}}, {"nucleus": "¹⁷O of atom 153", "is": "a hydroxyl's O", "neighbours_(and_how_many_O_each_metal_has)": "Ga at 2.07 Å (5 O), Zn at 2.15 Å (4 O), In at 2.46 Å (5 O); H at 0.970 Å", "from_the_defect_Å": 0.97, "in_the_perfect_film": "Zn at 1.99 Å (4 O), In at 2.03 Å (5 O), In at 2.08 Å (5 O)", "moved_from_there_Å": 4.14, "in_the_perfect_film_in_r²SCAN": {"C_Q_MHz": 4.83, "η": 0.56}, "C_Q_MHz": {"r²SCAN": -5.69, "LAK": -6.03, "HSE06": -5.68}, "η": {"r²SCAN": 0.57, "LAK": 0.51, "HSE06": 0.6}}, {"nucleus": "¹¹⁵In of atom 21", "is": "a metal with a share of the trapped electrons", "neighbours": "O at 2.11, 2.18, 2.19 and 2.39 Å; nearest metal In at 2.72 Å", "from_the_defect_Å": 3.56, "in_the_perfect_film": "O at 2.03, 2.12, 2.13, 2.14 and 2.20 Å; nearest metal Ga at 3.02 Å", "moved_from_there_Å": 0.2, "s_electrons_gained_in_r²SCAN": 0.14, "in_the_perfect_film_in_r²SCAN": {"C_Q_MHz": 163, "η": 0.57}, "C_Q_MHz": {"r²SCAN": -302, "LAK": -307, "HSE06": -321}, "η": {"r²SCAN": 0.54, "LAK": 0.53, "HSE06": 0.53}}, {"nucleus": "¹¹⁵In of atom 19", "is": "a metal with a share of the trapped electrons", "neighbours": "O at 2.09, 2.13, 2.22 and 2.23 Å; nearest metal In at 2.72 Å", "from_the_defect_Å": 3.64, "in_the_perfect_film": "O at 2.08, 2.08, 2.12, 2.13 and 2.13 Å; nearest metal Zn at 2.97 Å", "moved_from_there_Å": 0.51, "s_electrons_gained_in_r²SCAN": 0.08, "in_the_perfect_film_in_r²SCAN": {"C_Q_MHz": 134, "η": 0.78}, "C_Q_MHz": {"r²SCAN": 262, "LAK": -265, "HSE06": -278}, "η": {"r²SCAN": 0.99, "LAK": 0.97, "HSE06": 0.98}}], "other_atoms_within_4_Å": {"columns": "the atom (and its neighbours), its distance from the defect in Å, C_Q in MHz in the perfect film in r²SCAN, the same here in r²SCAN, LAK and HSE06, and η here in r²SCAN", "rows": ["Ga 29 (5 O, was 4 O) 2.44 48.0 -30.8 -31.2 -32.1 0.67", "O 111 (In2Ga) 2.47 -4.08 4.44 3.96 4.75 0.64", "Zn 70 (4 O, was 3 O) 2.55 -51.5 -39.5 -39.8 -41.5 0.41", "O 149 (InGaZn) 2.72 5.11 5.30 4.80 5.53 0.63", "In 15 (5 O, was 4 O) 2.79 364 302 299 320 0.74", "O 113 (InZn2) 2.83 4.99 4.25 3.79 4.48 0.73", "O 88 (InGaZn, was InGaZn2) 2.94 -3.24 4.81 4.45 5.03 0.49", "Zn 57 (4 O) 3.33 -15.7 17.3 17.6 17.7 0.74", "Zn 53 (3 O, was 4 O) 3.36 -21.4 48.0 48.5 48.7 0.51", "Ga 28 (4 O) 3.39 9.3 17.1 17.1 17.6 0.22", "O 83 (In2GaZn) 3.58 2.55 -2.23 2.15 -2.37 0.95", "O 133 (Ga2Zn) 3.60 -4.40 4.48 4.11 4.65 0.98", "O 128 (InZn3) 3.64 -2.95 -2.69 -2.51 -2.86 0.92", "O 121 (InGaZn) 3.66 5.14 4.73 4.41 4.94 0.41", "O 150 (InGaZn) 3.67 4.09 4.66 4.18 4.91 0.57", "O 109 (In2Zn) 3.70 2.72 2.82 2.46 3.06 0.46", "Zn 69 (4 O) 3.74 13.4 -9.3 -9.7 -9.7 0.72", "O 161 (In2Zn2) 3.75 -1.39 1.49 1.36 1.61 0.74", "In 6 (6 O) 3.81 -151 -159 -157 -167 0.79", "O 156 (In3Ga) 3.91 -3.37 -4.08 -3.87 -4.24 0.12"]}, "run_times": ["r²SCAN ground state, with core levels and field gradients, in VASP, 2 runs (168 to 169 atoms): 931 to 995 s each on 16 vCPUs (AMD EPYC).", "LAK ground state, with core levels and field gradients, in VASP (169 atoms): 778 s on 16 vCPUs (Intel Xeon).", "HSE06 ground state, with core levels and field gradients, in VASP (169 atoms): 3,410 s on 16 vCPUs (Intel Xeon)."]}